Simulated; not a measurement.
{"formula": "RbErS2", "space_group": "R-3m", "property": "infrared spectrum", "method": {"name": "r²SCAN+rVV10, from the harmonic vibrations at Γ and the Born charges, with the response to a field in r²SCAN", "program": "our DFT code", "known_error": "In our tests of r²SCAN on 200 measured infrared and Raman lines of 41 crystals, half of the frequencies were within 1.6% and nine in ten within 7%, soft ones worst, but no intensity was compared with a measurement; none of those tests used our PAW files with 4f in the core."}, "notes": ["By symmetry, the optical modes are A1g + Eg, seen in Raman spectra alone; and 2A2u + 2Eu, seen in infrared spectra alone.", "Only a few kinds of bond are examined in naming a mode's motion, so it may also stretch others.", "The lines are at their harmonic, transverse frequencies. Stability away from Γ wasn't calculated. Intensities are areas, averaged over directions and for a mole of the formula as it's written. A relative one has the largest as 100, and is null where symmetry forbids the line. Brackets give the direction of the field that is absorbed. Only the main shares of the kinetic energy are given.", "The remaining notes are on the crystal's structure and ground state.", "Er is calculated as trivalent, with its 4f electrons held in the core, so their moment and levels are left out. Its PAW file is pslibrary's, regenerated with an added f projector that was set by agreement with VASP.", "The gap in r²SCAN+rVV10 is usually too narrow, but the 4f levels that are left out, above all Pr's and Tb's, can really lie inside a wide gap, and make the real one narrower still."], "values": {"infrared_active_lines": 4, "strongest_line_cm-1": 181, "its_intensity_km_per_mol": 1062, "total_intensity_km_per_mol": 1335, "highest_polar_longitudinal_frequency_cm-1": 300, "lines": [{"frequency_cm-1": 75, "symmetry": "Eu (⊥ c)", "relative_intensity": 0, "raman_active": false, "kinetic_energy": "Rb 71%, Er 28%"}, {"frequency_cm-1": 127, "symmetry": "A2u (∥ c)", "relative_intensity": 5, "raman_active": false, "kinetic_energy": "Rb 73%, Er 20%"}, {"frequency_cm-1": 181, "symmetry": "Eu (⊥ c)", "relative_intensity": 100, "raman_active": false, "kinetic_energy": "S 78%, Er 19%", "motion": "stretches Er–S"}, {"frequency_cm-1": 220, "symmetry": "Eg", "relative_intensity": null, "raman_active": true, "kinetic_energy": "S 100%", "motion": "stretches Er–S"}, {"frequency_cm-1": 245, "symmetry": "A2u (∥ c)", "relative_intensity": 21, "raman_active": false, "kinetic_energy": "S 72%, Er 28%", "motion": "stretches Er–S"}, {"frequency_cm-1": 285, "symmetry": "A1g", "relative_intensity": null, "raman_active": true, "kinetic_energy": "S 100%"}]}, "structure": {"cell": {"a": 3.998, "c": 22.811}, "sites": [["Rb", "3a", 0, 0, 0], ["Er", "3b", 0, 0, 0.5], ["S", "6c", 0, 0, 0.2307]], "relaxed_in": "r²SCAN+rVV10", "starting_structure": "a measured one from the Crystallography Open Database"}, "ground_state": {"method": "r²SCAN+rVV10", "program": "our DFT code", "energy_above_hull_meV_per_atom": 0, "magnetic_order_without_4f_moments": "none"}, "notes_on_the_results": {"notes": ["The Born charges, as means over directions and each element's atoms, are 1.29 for Rb, 3.44 for Er and −2.37 for S. A line's dipole needn't follow from the mean Born charges, since their principal values run from 1.03 to 1.83 for Rb and from 1.92 to 4.20 for Er."]}, "run_times": {"this_property": ["Our DFT code, r²SCAN+rVV10 finite-difference Γ-point phonons with their ground state (4 atoms, 100 k-points): 3.6 min on 4 vCPUs (AMD EPYC).", "Our DFT code, r²SCAN DFPT permittivity and Born charges with their ground state (4 atoms, 100 k-points, 240-point k-mesh for the field's response in a reduced basis, 1,920-point k-mesh for the sum of the electric susceptibility): 75 s on 4 vCPUs (Intel Xeon 6975P-C).", "Together these used 20 vCPU-minutes."]}}